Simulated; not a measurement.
{"fragment": "SiCl", "formula": "SiCl", "face": "C54-TiSi₂(111)", "about": "Part of a network of reactions for the thermal atomic layer deposition of TiSi2 on itself. The slab was cut from the crystal at rev-vdW-DF2's lattice (a = 4.805, b = 8.267, c = 8.541 Å), and is 6.9 Å thick, with its lowest 42% of atoms held and Si outermost. In rev-vdW-DF2 it had the lowest surface energy of 26 endings of 9 low-index faces that aren't polar, each in its smallest cell, at chemical potentials midway between those of the film's equilibria with its two neighbouring solids. In rev-vdW-DF2's tests of this slab with Cl, CO and an adatom, a finer k-mesh than the energies' moved an energy of adsorption by up to 0.01 eV (1.1%), a wider cell (where the site was the same) by 0.006 eV (0.5%), and more held layers by 0.04 eV (3.5%), where the percentages are of those energies' mean size. The film is taken to be this form of the crystal, though it may grow in another, or be amorphous.", "method": "Plane-wave PAW DFT. rev-vdW-DF2 made the structures and vibrations, from starts that learned potentials proposed, and r²SCAN+rVV10, optB88-vdW and RPBE are single points on those structures. optB88-vdW is close kin to rev-vdW-DF2, so their agreement shows little, and RPBE has no dispersion, so it binds large fragments too weakly. A star marks what is adsorbed. Each fragment is alone in its cell on a clean face, where a film that grows is crowded and rough. Energies are electronic, with no zero-point energy unless they say so. The slab is Ti24Si48, with its lowest 30 atoms held, in a cell of 1.36 nm² by 22.5 Å, with a dipole correction. Its k-mesh is 2×2 shifted for structures and 3×3 for energies, which are extrapolated from a Gaussian smearing of 0.2 eV. Each energy had a search for lower electronic states. rev-vdW-DF2's also tested for a magnet, and the other methods have spin only where it found one. Free molecules and solids were relaxed in rev-vdW-DF2 too, in cells and meshes of their own, and each method has one cutoff for them and the slab. Atoms count as bonded within 1.22 times the sum of their covalent radii plus 0.1 Å, and hollows of different stacking aren't told apart. Wavenumbers are with the slab held still, so by the reduced mass the stretch of a bond to one of its atoms is too low, by up to about half where that atom is much the lighter.", "search": "The learned potential PET-MAD relaxed 40 starts, which were made by docking it at random sites. It then tried 16 changes to the lowest. Another learned potential relaxed 48 more starts. DFT relaxed 6 of the proposed structures.", "known_errors": ["Against 9 binding energies of H, O and small molecules on Ru, Rh and Ir, derived from measurements, the mean absolute error was 0.33 eV (29% of the mean size) in rev-vdW-DF2, 0.49 (43%) in r²SCAN+rVV10, 0.33 (29%) in optB88-vdW and 0.29 (25%) in RPBE. In rev-vdW-DF2, all of them were too strong. RPBE's error is mostly that of NH₃ and two alkanes, which it binds too weakly or not at all. In rev-vdW-DF2, 7 differences between them of over 0.2 eV (0.61 on average) were 25% off, and 100% had the right sign. So rev-vdW-DF2 missed our pass mark (0.2 eV and 25%, with differences under 50% off and 85% right in sign). Trends between faces are barely tested. No measured case had a halogen, a precursor or a large ligand, or was on Mo or a compound.", "A random 75 early fragments were searched again, about three times as hard and from another seed. In rev-vdW-DF2 that found a state over 0.1 eV lower (3% of a mean formation energy) in 6 of them, by at most 0.8 eV. The larger ones among them had had about 50 to 65 starts on PET-MAD, where later ones have 112."], "first_starts_that_became_something_else_on_PET-MAD": {"Cl* + Si*": 3}, "formation_energy_eV": {"reaction": "SiH4(g) + HCl(g) → SiCl* + 2.5 H2(g)", "rev-vdW-DF2": -1.02, "r²SCAN+rVV10": -0.91, "optB88-vdW": -0.89, "RPBE": -0.46, "range": "0.56 eV, 68% of their mean size (0.13 eV without RPBE)", "signs": "agree"}, "in_rev-vdW-DF2": {"bonded": "Si to 3 Si and 2 Ti", "bonds_to_the_slab_Å": {"Si1–Si(s)": [2.36, 2.53, 2.71], "Si1–Ti(s)": [2.57, 2.6]}, "own_bonds_Å": {"Si1–Cl2": 2.08}, "bader_charge_e": -0.38, "bader_charges_e": {"Si1": 0.36, "Cl2": -0.74}, "work_function_eV": {"clean": 4.68, "with_it": 4.8}, "d_band_centre_of_the_bonded_atoms_when_clean_eV": 1.08, "largest_move_of_a_slab_atom_Å": 0.68, "wavenumbers_cm-1": "63 78 172 193 276 516", "poses_and_their_eV_above_it_on_the_structures_mesh": [["Si to 3 Si and 2 Ti", 0.0], ["Si to 3 Si and 1 Ti", 0.13]], "structure_Å": "Si1 0.00 0.00 0.48; Cl2 -0.35 0.53 2.46; Ti(s) -0.84 0.77 -1.82; Ti(s) 2.14 -0.03 -1.00; Si(s) -1.69 -1.46 -0.71; Si(s) 0.99 2.29 -0.59; Si(s) 0.91 -2.15 0.13"}, "run_times": ["a search for a fragment's poses with the learned potential PET-MAD (74 atoms): 136 s on 16 vCPUs (AMD EPYC).", "relaxations with a learned potential, and not DFT (74 atoms): 5 s on one shared H100.", "rev-vdW-DF2 relaxation of a slab, 7 runs (72 to 74 atoms): 25 to 275 s each on 16 vCPUs (AMD EPYC).", "rev-vdW-DF2 single point on a slab, with a search for lower electronic states, 3 runs (72 to 74 atoms): 15 to 232 s each on 16 vCPUs (AMD EPYC).", "r²SCAN+rVV10 single point on a slab, with a search for lower electronic states, 2 runs (72 to 74 atoms): 68 to 150 s each on 16 vCPUs (AMD EPYC).", "optB88-vdW single point on a slab, with a search for lower electronic states, 2 runs (72 to 74 atoms): 23 to 35 s each on 16 vCPUs (AMD EPYC).", "RPBE single point on a slab, with a search for lower electronic states, 2 runs (72 to 74 atoms): 31 to 37 s each on 16 vCPUs (AMD EPYC).", "rev-vdW-DF2 force constants of an adsorbate by finite differences in the DFT code (74 atoms): 181 s on 16 vCPUs (AMD EPYC)."]}